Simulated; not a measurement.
{"formula": "C26H24N2O10S2Zn", "space_group": "P-1", "property": "spin–orbit splittings at the band edges", "method": {"name": "r²SCAN with spin–orbit coupling", "program": "dft", "known_error": "In our tests on 11 semiconductors with no atom heavier than tellurium, r²SCAN's split-off energies were typically 5% under the measured ones (in Carrier and Wei, arXiv:cond-mat/0403409), while its gaps are usually too narrow, and its spin splittings have had only one test against measurement (Sakano et al., arXiv:1205.3005)."}, "notes": ["The bands, and so the gap, were made self-consistent with spin–orbit coupling, with no atom moved.", "The crystal has an inversion, which with time reversal keeps every level twofold, so no band's spins are split.", "Coordinates of k are in the reciprocal axes of the conventional cell.", "The remaining notes are on the crystal's structure and ground state.", "In a crystal of molecules, the gap in r²SCAN+rVV10 was typically 35 to 45% narrower than by G₀W₀ in our tests."], "structure": {"cell": {"a": 8.229, "b": 8.876, "c": 8.975, "alpha": 77.23, "beta": 86.33, "gamma": 75.01}, "sites": [["N", "2i", 0.0429, 0.0508, 0.7556], ["H", "2i", 0.1297, 0.2432, 0.3422], ["H", "2i", 0.1565, 0.4655, 0.1105], ["H", "2i", 0.177, 0.49, 0.9062], ["H", "2i", 0.2404, 0.7685, 0.8664], ["H", "2i", 0.2892, 0.5519, 0.398], ["H", "2i", 0.2879, 0.2699, 0.7679], ["H", "2i", 0.361, 0.4397, 0.0246], ["H", "2i", 0.3606, 1.0007, 0.3256], ["H", "2i", 0.377, 0.064, 0.8596], ["H", "2i", 0.4669, 0.6177, 0.7207], ["H", "2i", 0.4834, 0.2133, 0.8707], ["H", "2i", 0.4718, 0.2678, 0.5463], ["Zn", "1a", 0, 0, 0], ["C", "2i", 0.0286, 0.7345, 0.4645], ["C", "2i", 0.0585, 0.8117, 0.3115], ["C", "2i", 0.1051, 0.1861, 0.4582], ["C", "2i", 0.1193, 0.5736, 0.558], ["C", "2i", 0.1712, 0.9703, 0.6783], ["C", "2i", 0.2056, 0.0359, 0.5238], ["C", "2i", 0.2093, 0.7581, 0.2095], ["C", "2i", 0.2339, 0.4263, 0.0162], ["C", "2i", 0.2686, 0.8184, 0.7494], ["C", "2i", 0.3363, 0.9486, 0.4435], ["C", "2i", 0.3611, 0.1888, 0.8641], ["C", "2i", 0.3945, 0.7361, 0.6679], ["C", "2i", 0.4289, 0.801, 0.5144], ["O", "2i", 0.058, 0.5207, 0.6799], ["O", "2i", 0.0681, 0.2126, 0.0098], ["O", "2i", 0.2219, 0.851, 0.0835], ["O", "2i", 0.2599, 0.4932, 0.5081], ["O", "2i", 0.3193, 0.631, 0.2547], ["S", "2i", 0.247, 0.2188, 0.0359]], "relaxed_in": "r²SCAN+rVV10", "starting_structure": "a measured one from the Crystallography Open Database"}, "values": {"r²SCAN_gap_without_the_coupling_eV": 2.66, "r²SCAN_gap_with_the_coupling_eV": 2.66, "valence_top_at": "zone-boundary point k = (0, 0.5, 0.5)", "conduction_bottom_at": "near k = (0.21, 0.33, 0.54)", "valence_spin_splitting_meV": 0, "valence_spin_splitting_coefficient_α_eV_Å": 0, "conduction_spin_splitting_meV": 0, "conduction_spin_splitting_coefficient_α_eV_Å": 0}, "ground_state": {"method": "r²SCAN+rVV10", "program": "dft", "energy_above_hull_meV_per_atom": 211, "magnetic_order": "none"}, "notes_on_the_results": {"notes": ["Without the coupling, neither edge is a threefold level that lies clear of the other bands, so no split-off energy is given.", "The remaining notes are on the crystal's structure and ground state.", "Its volume ends 6% smaller than in the measured structure from which it began. The calculation leaves out thermal and zero-point expansion."]}, "run_times": {"this_property": ["r²SCAN single point, 2 runs (65 atoms): 8 s (18 k-points) and 27 s (75 k-points) on 16 vCPUs.", "r²SCAN single point with band energies, 3 runs (65 atoms, 18 k-points): from 11 s (bands at 15 k-points) to 37 s (bands at 47 k-points) on 16 vCPUs, summing to 77 s.", "r²SCAN+SOC single point with band energies (65 atoms, 18 k-points, with a search for the band edges over many further k-points): 31 s on 16 vCPUs (AMD EPYC).", "Together these used 38 vCPU-minutes."]}}